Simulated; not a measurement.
{"formula": "Mg2HgZnS4", "space_group": "I-42m", "property": "surface energy and band edges", "of": {"face": "(0 0 1)", "terminations": ["half a plane of HgZn, with 2 S at 1.41 Å beneath it as cut", "half a plane of HgZn, with 2 S at 1.41 Å beneath it as cut"]}, "method": {"name": "r²SCAN on a slab, with HSE06 for the band edges that are marked so", "program": "dft", "known_error": "In our tests on ten faces, ionisation energies were on average 0.4 eV off in HSE06 and 0.8 in r²SCAN, and up to 1.1 and 1.7 too low (MgO), and seven faces' affinities 0.3 and 0.4 eV off on average, and up to 0.9 and 1.2; the surface energy is untested."}, "notes": ["Those differ slightly, which adds to the error of any difference between the runs, and can by itself fail a check.", "The band edges are the crystal's own, and leave out the face's states in the gap, which either side may hold.", "The cut leaves half of one plane on each side, and a face that ends in a whole plane can have very different values.", "The cut breaks 6.2 Hg–S (2.57 Å) and 6.2 Zn–S (2.34 Å) bonds per nm², for the two new faces together.", "The slab's two sides end in the same planes, but their atoms may lie differently, so its energy and stress are their means, and any pair of numbers has one for each.", "The slab is bare and stoichiometric. A learned potential (PET-OMat) chose its cut and starting positions, from which r²SCAN relaxed it, with its middle held. A reconstruction may have been missed.", "The values leave out spin–orbit coupling.", "The remaining notes are on the crystal's structure and ground state.", "The gap in r²SCAN is typically 20 to 30% too narrow, by our tests."], "caution": "Some of these results are doubtful; see the notes after them.", "structure": {"cell": {"a": 5.691, "c": 11.155}, "sites": [["Mg", "4d", 0, 0.5, 0.25], ["Hg", "2a", 0, 0, 0], ["Zn", "2b", 0, 0, 0.5], ["S", "8i", 0.2326, 0.2326, 0.374]], "relaxed_in": "r²SCAN", "starting_structure": "a calculated one from the Alexandria database", "slab": {"atoms": 64, "thickness_A": 22.3, "surface_cell": {"a": 8.05, "b": 8.05, "gamma": 90.0}}}, "values": {"mean_surface_energy_J_per_m2": 0.65, "ionisation_energy_eV": [6.55, 6.88], "electron_affinity_eV": [4.37, 4.7], "ionisation_energy_hse06_eV": [6.94, 7.27], "electron_affinity_hse06_eV": [4.15, 4.48], "filled_surface_states_above_valence_top_eV": 0.34, "mean_tensile_surface_stress_averaged_over_directions_N_per_m": -0.1, "outer_atoms_move_out_from_slab_middle_A": [{"Zn": -1.33, "Hg": -1.17}, {"Zn": -1.37, "Hg": 1.91}]}, "ground_state": {"method": "r²SCAN", "program": "dft", "energy_above_hull_meV_per_atom": 29, "magnetic_order": "none"}, "notes_on_the_results": {"notes": ["Relaxing forms new S–S bonds of 2.12 Å.", "It moves Hg atoms by up to 1.9 Å, so the values are of a face that has rearranged, and may no longer end as it was cut.", "The final run, on a finer mesh than the relaxation's, leaves forces of up to 0.08 eV/Å, so the moves are rough."]}, "run_times": {"this_property": ["The learned potential PET-OMat, first guess at the structure, which DFT may not use (8 atoms): 10 s on 4 vCPUs (AMD EPYC).", "The learned potential PET-OMat, screening and relaxations of candidate slabs, 3 runs (at most 128 atoms): from 66 s (1 face) to 6.0 min (13 faces) on 16 vCPUs, summing to 8.4 min.", "r²SCAN relaxation in a fixed cell (48 atoms, 6 k-points, cell with vacuum, 5 steps): 71 s on 4 vCPUs (AMD EPYC 9R45).", "r²SCAN relaxation in a fixed cell, 3 runs (cell with vacuum): from 33 s (40 atoms, 9 k-points, 5 steps) to 56 s (72 atoms, 6 k-points, 5 steps) on 16 vCPUs (Intel Xeon), summing to 2.2 min.", "r²SCAN single point, 4 runs (cell with vacuum): from 25 s (24 atoms, 4 k-points) to 90 s (48 atoms, 8 k-points) on 4 vCPUs (Intel Xeon), summing to 3.8 min.", "r²SCAN single point, 7 runs: from 10 s (40 atoms, 9 k-points, cell with vacuum) to 2.5 min (64 atoms, 49 k-points, cell with vacuum) on 16 vCPUs, summing to 7.7 min.", "r²SCAN single point, 4 runs: from 4 s (8 atoms, 54 k-points) to 31 s (24 atoms, 9 k-points, cell with vacuum) on 4 vCPUs, summing to 63 s.", "r²SCAN single point with band energies, 3 runs (cell with vacuum): from 47 s (40 atoms, 9 k-points, bands at 13 k-points) to 2.3 min (64 atoms, 9 k-points, bands at 16 k-points) on 16 vCPUs, summing to 4.8 min.", "r²SCAN single point with band energies (8 atoms, 75 k-points, bands at 1 k-point): 7 s on 4 vCPUs (Intel Xeon).", "HSE06 single point, 4 runs: from 15 s (8 atoms, 75 k-points) to 92 s (48 atoms, 3 k-points, cell with vacuum) on 16 vCPUs, summing to 3.4 min.", "r²SCAN relaxation in a fixed cell (24 atoms, 9 k-points, cell with vacuum, 4 steps): 28 s on 4 vCPUs (AMD EPYC 9R45).", "r²SCAN relaxation in a fixed cell (48 atoms, 4 k-points, cell with vacuum, 4 steps): 9.3 min on 4 vCPUs (Intel Xeon Platinum 8488C).", "r²SCAN single point (48 atoms, 9 k-points, cell with vacuum): 3.0 min on 4 vCPUs (Intel Xeon 6975P-C).", "Together these used 8.4 vCPU-hours.", "These runs were for 3 cuts of its faces together."]}}